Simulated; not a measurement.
{"formula": "C18H18ClFeN", "space_group": "P-1", "property": "vacancy", "of": {"defect": "Fe vacancy", "charge": 0}, "method": {"name": "r²SCAN+rVV10 supercell, relaxed in a fixed cell", "program": "dft", "known_error": "In 25 pure metals the vacancy's energy was 0.3 eV from the measured one on average and up to 1.1 eV off, and five vacancies other than O's in compounds with a gap were 0.2 to 1.1 eV too low; no alloy or metallic compound was checked, and of magnetic compounds only two oxides, whose O vacancies were 0.3 and 0.9 eV too high."}, "notes": ["Only the neutral defect was calculated, though in a crystal with a gap a charged one may cost less.", "The remaining notes are on the crystal's structure and ground state.", "In a crystal of molecules, the gap in r²SCAN+rVV10 was typically 35 to 45% narrower than by G₀W₀ in our tests."], "values": {"formation_energy_with_its_atom_put_in_its_element_eV": null, "element_as": null, "change_of_net_moment_muB": null}, "structure": {"cell": {"a": 7.979, "b": 10.107, "c": 10.292, "alpha": 116.68, "beta": 90.22, "gamma": 107.57}, "sites": [["N", "2i", 0.2484, 0.323, 0.447], ["H", "2i", 0.0078, 0.7368, 0.9462], ["H", "2i", 0.0699, 0.4964, 0.8112], ["H", "2i", 0.0367, 0.7388, 0.4669], ["H", "2i", 0.0478, 0.3644, 0.3517], ["H", "2i", 0.0954, 0.0224, 0.6051], ["H", "2i", 0.1418, 0.2292, 0.2273], ["H", "2i", 0.196, 0.544, 0.0338], ["H", "2i", 0.2368, 0.2727, 0.8744], ["H", "2i", 0.2218, 0.6056, 0.5278], ["H", "2i", 0.2543, 0.1621, 0.5176], ["H", "2i", 0.2641, 0.4333, 0.3133], ["H", "2i", 0.2995, 0.9905, 0.1057], ["H", "2i", 0.3678, 0.9252, 0.4871], ["H", "2i", 0.4103, 0.1803, 0.4006], ["H", "2i", 0.4335, 0.3446, 0.6807], ["H", "2i", 0.467, 0.8076, 0.2178], ["H", "2i", 0.4676, 0.8177, 0.9776], ["H", "2i", 0.4755, 0.4304, 0.076], ["Fe", "2i", 0.12, 0.8085, 0.2352], ["C", "2i", 0.022, 0.8221, 0.0602], ["C", "2i", 0.0324, 0.0521, 0.7022], ["C", "2i", 0.0588, 0.5958, 0.2313], ["C", "2i", 0.1074, 0.1827, 0.845], ["C", "2i", 0.1151, 0.7206, 0.379], ["C", "2i", 0.1445, 0.0334, 0.2922], ["C", "2i", 0.1767, 0.9553, 0.1445], ["C", "2i", 0.1719, 0.3389, 0.3291], ["C", "2i", 0.1997, 0.6172, 0.1498], ["C", "2i", 0.2733, 0.1752, 0.4185], ["C", "2i", 0.2848, 0.5936, 0.613], ["C", "2i", 0.2908, 0.8196, 0.3891], ["C", "2i", 0.3109, 0.4511, 0.5833], ["C", "2i", 0.3412, 0.7202, 0.7534], ["C", "2i", 0.3432, 0.7562, 0.2472], ["C", "2i", 0.4004, 0.447, 0.6994], ["C", "2i", 0.425, 0.7162, 0.8694], ["C", "2i", 0.4542, 0.5766, 0.8381], ["Cl", "2i", 0.3026, 0.8926, 0.7847]], "relaxed_in": "r²SCAN+rVV10", "starting_structure": "a measured one from the Crystallography Open Database"}, "ground_state": {"method": "r²SCAN+rVV10", "program": "dft", "energy_above_hull_meV_per_atom": 211, "magnetic_order": "none"}, "notes_on_the_results": {"notes": ["Its energy isn't settled. Of the 104 atoms over 5.0 Å away, it moves 4 by more than the 0.5 Å that is allowed. The largest such move is H's 0.60 Å, so the supercell may be too small for it, or the crystal unstable. In a supercell of 156 atoms that repeats every 10.7 Å, the calculation gave 1.83 eV for the vacancy, against ferromagnetic bcc Fe (space group Im-3m). A lone vacancy's energy in this crystal may be very different, so nothing here counts as a value. A learned potential (PET-OMat) gave DFT its first guess.", "The remaining notes are on the crystal's structure and ground state.", "Its volume ends 7% smaller than in the measured structure from which it began. The calculation leaves out thermal and zero-point expansion."]}, "run_times": {"this_property": ["Choice of a supercell: 2 s on 16 vCPUs (Intel Xeon).", "The learned potential PET-OMat, relaxations of a supercell with a vacancy (155 atoms, 1 defect position): 8.0 min on 16 vCPUs (Intel Xeon).", "r²SCAN+rVV10 relaxation in a fixed cell, 3 runs (6 k-points): from 50 s (156 atoms, 16 steps) to 96 s (155 atoms, 29 steps) on 16 vCPUs (AMD EPYC), summing to 4.0 min.", "r²SCAN+rVV10 single point, 8 runs: from 12 s (78 atoms, 24 k-points) to 25 s (155 atoms, 6 k-points, spin-polarised) on 16 vCPUs, summing to 2.5 min.", "Together these used 3.9 vCPU-hours.", "Its runs, timed or not, include those on the perfect crystal, but not any shared ones behind its element's energy."]}}